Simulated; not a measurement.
{"formula": "HfTa2Si", "space_group": "Cmcm", "property": "relaxed structure and formation energy", "method": {"name": "r²SCAN", "program": "dft", "known_error": "On alloys and other crystals with few anions or none in our tests, it missed measured formation enthalpies by 0.05 eV per atom and volumes by 1.5% on average. Its competing phases and elements may have used any of our builds. Put on one zero, their energies agreed within 0.13 meV per atom in nine of ten, but about one magnetic run in fifty ended in another state."}, "notes": ["A learned potential took the relaxation's first steps, and DFT finished it. No distortion of lower symmetry was looked for, except any that an order of spins or orbitals brings, so the crystal may be unstable against one.", "The values with spin–orbit coupling rest on a further run, with no atom moved. All the others leave it out.", "The hull is built from a list of measured and predicted phases of these elements, in the same method. Most of those were relaxed by a learned potential and then loosely by DFT, which in a few left the potential's cell as it was.", "In our tests the cohesive energies of 22 transition metals missed by 0.4 eV per atom on average, and a compound carries its elements' errors in proportion.", "The states at the Fermi level are averaged over about 0.1 eV.", "The formation energy is relative to hcp Hf, bcc Ta and diamond Si.", "Our list of phases has no other structure of this formula, so none was compared."], "structure": {"cell": {"a": 3.576, "b": 9.944, "c": 8.037}, "sites": [["Hf", "4c", 0, 0.0505, 0.25], ["Ta", "8f", 0, 0.3575, 0.0476], ["Si", "4c", 0, 0.7627, 0.25]], "relaxed_in": "r²SCAN", "before_relaxation": {"source": "a calculated one from the Alexandria database", "space_group": "Cmcm", "cell": {"a": 3.591, "b": 9.977, "c": 8.064}, "sites": [["Hf", "4c", 0, 0.0506, 0.25], ["Ta", "8f", 0, 0.3582, 0.0465], ["Si", "4c", 0, 0.7637, 0.25]]}}, "values": {"formation_energy_eV_per_atom": -0.506, "energy_above_hull_meV_per_atom": 55, "cohesive_energy_eV_per_atom": 7.24, "band_gap_eV": 0.0, "states_at_fermi_level_per_eV_per_atom": 0.54, "unenhanced_sommerfeld_coefficient_mJ_per_K2_per_mol_of_atoms": 1.28, "density_g_per_cm3": 13.21, "volume_Å3_per_atom": 17.86, "magnetic_order": "none", "formation_energy_with_spin_orbit_eV_per_atom": -0.512, "band_gap_with_spin_orbit_eV": 0.0, "states_at_fermi_level_with_spin_orbit_per_eV_per_atom": 0.57, "dimensions_of_bonding": 3, "is_polar": false, "nearest_neighbours_Å": {"Ta–Si": 2.59, "Hf–Si": 2.77}, "neighbours": {"Hf": "3 Si (2 at 2.77 and 1 at 2.86 Å), 10 Ta (4 at 3.09, 4 at 3.12 and 2 at 3.46 Å) and 2 Hf at 3.58 Å", "Ta": "3 Si (2 at 2.59 and 1 at 2.67 Å), 6 Ta at 2.89 to 3.58 Å and 5 Hf (2 at 3.09, 2 at 3.12 and 1 at 3.46 Å)", "Si": "6 Ta (4 at 2.59 and 2 at 2.67 Å) and 3 Hf (2 at 2.77 and 1 at 2.86 Å)"}, "shortest_distances_of_other_pairs_Å": {"Si–Si": 3.58}, "lowest_mixture_of_other_formulas": [{"formula": "HfTaSi", "space_group": "Pnma", "share_of_atoms": 0.75, "formation_energy_eV_per_atom": -0.745, "structure_is_from": "OQMD"}, {"formula": "Ta", "space_group": "P-42_1m", "share_of_atoms": 0.25, "formation_energy_eV_per_atom": -0.01, "lies_below_the_elements_reference": true, "structure_is_from": "the Materials Project"}], "energy_above_that_mixture_meV_per_atom": 55}, "notes_on_the_results": {"notes": ["No lower state came from starting with parallel spins."]}, "run_times": {"relaxation_and_ground_state": ["The learned potential PET-MAD, first guess at the structure, which DFT may not use (8 atoms): 14 s on 4 vCPUs (AMD EPYC).", "r²SCAN single point, 5 runs (8 atoms): from 9 s (240 k-points, light settings) to 20 s (600 k-points) on 4 vCPUs (AMD EPYC), summing to 75 s.", "r²SCAN relaxation (8 atoms, 288 k-points, 7 steps): 12 s on 16 vCPUs (AMD EPYC).", "r²SCAN single point with band energies (8 atoms, 324 k-points, bands at 270 k-points): 12 s on 16 vCPUs (AMD EPYC).", "r²SCAN single point with density of states (8 atoms, 144 k-points, 1,152-point k-mesh for the density of states): 20 s on 4 vCPUs (AMD EPYC).", "r²SCAN+SOC single point with density of states (8 atoms, 144 k-points, 1,152-point k-mesh for the density of states): 23 s on 16 vCPUs (AMD EPYC).", "Together these used 20 vCPU-minutes."]}}